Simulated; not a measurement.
{"formula": "BaNi(SO4)2", "space_group": "C2/m", "property": "Bader charges", "method": {"name": "r²SCAN+U (U = 2.4 eV on Ni), with Bader's analysis of the density", "program": "our DFT code", "known_error": "In our tests on over 100 crystals, our DFT code's and VASP's mean charges of an element differed by 0.01 e in the median, and by about 0.3 e at most, in perchlorates, where our DFT code's match a calculation with all the electrons."}, "notes": ["A Bader charge is not an oxidation state: in a salt it's usually smaller, and in an alloy it also counts how the atoms share the space.", "Our own script averages the atoms' charges, and gives any maximum of the density on a bond between two like atoms of a non-metal or metalloid to those atoms.", "The remaining notes are on the crystal's structure and ground state.", "In our tests on oxides of divalent Mn or Ni, the gap in r²SCAN with a U was mostly too narrow, by up to 1.8 eV.", "r²SCAN+U can choose the wrong magnetic order, or give one to a crystal that really has none."], "structure": {"cell": {"a": 8.174, "b": 5.219, "c": 7.735, "beta": 95.56}, "sites": [["Ba", "2a", 0, 0, 0], ["Ni", "2c", 0, 0, 0.5], ["S", "4i", 0.375, 0, 0.7051], ["O", "4i", 0.2444, 0, 0.5641], ["O", "4i", 0.3157, 0, 0.8813], ["O", "8j", 0.02, 0.268, 0.3053]], "relaxed_in": "r²SCAN+U (U = 2.4 eV on Ni)", "starting_structure": "a calculated one from the Alexandria database"}, "values": {"mean_charges_e": {"Ba": 1.73, "Ni": 1.48, "S": 4.09, "O": -1.42}, "mean_basin_volumes_Å3": {"Ba": 24.9, "Ni": 8.7, "S": 3.5, "O": 15.1}}, "ground_state": {"method": "r²SCAN+U", "program": "our DFT code", "energy_above_hull_meV_per_atom": 16, "magnetic_order": "antiferromagnetic"}, "run_times": {"this_property": ["Our DFT code, r²SCAN+U single point with Bader charges (24 atoms, 128 k-points, spin-polarised): 85 s on 16 vCPUs (AMD EPYC)."]}}